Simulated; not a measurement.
{"formula": "CaGe2O5", "space_group": "Pbam", "property": "elastic stiffness", "method": {"name": "r²SCAN, from the stresses under strains of about 1% with the atoms relaxed, at 0 K", "program": "dft", "known_error": "In our tests of r²SCAN on semiconductors and insulators without moments, the bulk modulus was typically 6% from the measured one (167 crystals), and the shear modulus 4%, mostly too high (57)."}, "notes": ["The constants are the independent ones, in Voigt's notation, with x along a and y in the plane of a and b.", "The first three moduli are a polycrystal's, as Hill's means of Reuss's and Voigt's bounds, and they give the sound speeds and the Debye temperature. The hydrostatic bulk modulus is a single crystal's, in the limit of zero pressure. The minimum conductivity is Cahill's estimate of what vibrations alone would carry in the same solid fully disordered, at high temperature, and isn't the crystal's.", "An elastically stable crystal can still have unstable vibrations.", "The remaining notes are on the crystal's structure and ground state.", "The measured crystal that matches it was made under high pressure, and may be only metastable at normal pressure.", "The gap in r²SCAN is typically 20 to 30% too narrow, by our tests."], "values": {"bulk_modulus_GPa": 167, "shear_modulus_GPa": 92.3, "young_modulus_GPa": 234, "poisson_ratio": 0.27, "elastically_stable": true, "elastic_constants_GPa": {"C11": 218, "C12": 108, "C13": 89.4, "C22": 354, "C23": 116, "C33": 348, "C44": 86.9, "C55": 84.7, "C66": 94.8}, "density_g_per_cm3": 5.08, "hydrostatic_bulk_modulus_GPa": 162, "bulk_modulus_bounds_GPa": [162, 172], "shear_modulus_bounds_GPa": [90.9, 93.7], "universal_anisotropy_index": 0.22, "bulk_over_shear_modulus": 1.81, "young_moduli_along_x_y_z_GPa": [176, 284, 295], "linear_compressibilities_along_x_y_z_per_TPa": [3.29, 1.3, 1.6], "longitudinal_sound_speed_km_per_s": 7.56, "transverse_sound_speed_km_per_s": 4.26, "mean_sound_speed_km_per_s": 4.74, "debye_temperature_K": 638, "minimum_lattice_thermal_conductivity_W_per_m_K": 1.8}, "measured": ["Measured on CaGe2O5 (phase not stated): density 4.86 g/cm³."], "structure": {"cell": {"a": 7.314, "b": 8.294, "c": 5.722}, "sites": [["Ca", "4g", 0.1352, 0.3337, 0], ["Ge", "4e", 0, 0, 0.2466], ["Ge", "4h", 0.1086, 0.6458, 0.5], ["O", "4f", 0, 0.5, 0.2918], ["O", "4g", 0.1573, 0.0552, 0], ["O", "4h", 0.1567, 0.0719, 0.5], ["O", "8i", 0.1057, 0.7926, 0.2602]], "relaxed_in": "r²SCAN", "starting_structure": "a measured one from the Crystallography Open Database"}, "ground_state": {"method": "r²SCAN", "program": "dft", "energy_above_hull_meV_per_atom": 0, "magnetic_order": "none"}, "run_times": {"this_property": ["r²SCAN relaxation in a fixed cell for the elastic constants, 7 runs (32 atoms, 60 k-points): from 15 s (2 steps) to 27 s (5 steps) on 16 vCPUs (AMD EPYC), summing to 2.6 min."]}}